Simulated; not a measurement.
{"molecule": "BMe2Et", "what": "The cross section and rate for the ionisation of ethyldimethylborane by electrons, with its polarisability, in the gas", "formula": "C4H11B", "ligands": {"Me": "methyl", "Et": "ethyl"}, "about": "Each species is calculated as one molecule in vacuum, in its lowest form found. Molecules are chosen to fill series, and some have never been made.", "series": ["The ions of MMe2Et, in the gas", "The ions of BEtX2, in the gas", "The ions of BMe2X, in the gas", "The ions of BMeₙEt, in the gas", "The ions of BMe₃₋ₙEtₙ, in the gas"], "method": {"structure": "The lowest form found of the neutral, a singlet, from starts that the learned potential OrbMol-v2 proposed. It was relaxed in ωB97X-D3(BJ), in PySCF.", "cross_section": "The binary-encounter-Bethe (BEB) model of Kim and Rudd (Phys. Rev. A 50, 3954), a formula with no fitted constant, on the binding and kinetic energies of Hartree–Fock orbitals from PySCF 2.15.1. Those are in def2-TZVP. The level with the largest share (100%) of the orbital that ωB97X-D3(BJ)'s ion lacks is moved to ωB97M-V's vertical ionisation energy, as is any that lies above that, and the others keep Hartree–Fock's energies, which are often too deep. The rates depend strongly on those levels, so they're rougher than the peak. It's the total over all the ions that a collision gives, but leaves out excitation followed by autoionisation. Orbitals of like energies are listed together.", "on_G₀W₀'s_levels": "The same sum, on ωB97X-D3(BJ)'s orbitals in that basis, with their binding energies from PySCF's G₀W₀ (density-fitted, by analytic continuation), and with no level moved. Each estimates a band of the photoelectron spectrum, without spin–orbit coupling, though beyond about 20 eV a real band often breaks up into satellites. Levels that DFT puts deeper than 40 eV only keep DFT's energies, and are marked so. A level's make-up is Löwdin's, in the free atoms' orbitals.", "dipole_and_polarisability": "ωB97M-V without its VV10 term, in PySCF, with all electrons in x2c-TZVPPall and diffuse functions. The polarisability is the electronic part alone, from the dipole in small static fields."}, "checks_against_measurements": ["On 13 measured peak cross sections of main-group molecules (etchants, CO2 and halides of Si, Ga, Ge and Sn), BEB on Hartree–Fock's levels is off by a mean of 1.54 Å² (20.6%), and it misses the limits that were set beforehand (20% in values, 50% in their differences, and 85% of those with the right sign). Its mean signed error is -9.8%, and its largest is 3.71 Å². Its differences between related molecules are 38% off, and 10 of the 11 that are clearly not zero have the right sign. On those 13, BEB on G₀W₀'s levels is off by 22.7%, and misses the limits too. On 7 more (alcohols, oxides of nitrogen and C2H2), which are too few to judge, the two are off by 12.5% and 20.6%, or 16.1% and 19.5% with a rough value for SiMe4.", "The rates, and the cross sections away from the peak, aren't checked.", "On 240 measured photoelectron bands up to 20 eV, of 50 small closed-shell molecules with no metal (matched in order), G₀W₀ is off by a mean of 0.24 eV (1.6%) and at most 1.0 eV, which passes the limit of 3% that was set beforehand. On 58 measured first bands of closed shells, many with heavy atoms, G₀W₀ is off by a mean of 0.15 eV (1.3%) and at most 0.5 eV, which passes the limit of 3% that was set beforehand. Radicals' aren't checked.", "On 16 measured polarisabilities (of hydrides, halides, three metallocenes and OsO4), ωB97M-V is off by a mean of 0.31 Å³ (3.6%), which passes the limit of 6% that was set beforehand, as do its trends. It had no case like this one, so this counts as unchecked."], "vertical_ionisation_energy_eV": {"ωB97M-V": 10.36, "PBE0-D3(BJ)": 10.08, "r²SCAN-D4": 9.87, "B2GP-PLYP-D3(BJ)": 10.36, "CCSD(T)": 10.53}, "Hartree–Fock_orbitals_[binding_eV,kinetic_eV,electrons]": [[11.4, 33.1, 2, "moved to the ionisation energy"], [11.8, 33.7, 2], [13.0, 27.4, 2], [13.6, 30.2, 2], [14.2, 26.6, 4], [14.8, 24.6, 2], [15.0, 27.5, 2], [15.7, 25.5, 2], [16.1, 23.1, 2], [16.8, 28.8, 2], [22.7, 33.8, 2], [24.9, 33.6, 2], [25.9, 33.2, 2], [27.7, 33.6, 2], [206.2, 296.6, 2], [304.7, 435.9, 8]], "BEB_cross_section_Å²": {"12 eV": 0.213, "15 eV": 1.18, "20 eV": 4.32, "30 eV": 8.88, "50 eV": 12.7, "70 eV": 13.4, "100 eV": 13.0, "200 eV": 10.2, "500 eV": 5.94, "1000 eV": 3.59}, "its_peak": {"eV": 74, "Å²": 13.4}, "BEB_rate_coefficient_for_Maxwellian_electrons_m³_per_s": {"kT = 2 eV": {"value": 1.9e-16, "with_the_methods'_highest_and_lowest_ionisation_energies": [1.8e-16, 2.2e-16]}, "kT = 3 eV": {"value": 1.9e-15, "with_the_methods'_highest_and_lowest_ionisation_energies": [1.9e-15, 2.1e-15]}, "kT = 5 eV": {"value": 1.5e-14, "with_the_methods'_highest_and_lowest_ionisation_energies": [1.5e-14, 1.5e-14]}, "kT = 10 eV": {"value": 8.6e-14, "with_the_methods'_highest_and_lowest_ionisation_energies": [8.5e-14, 8.8e-14]}}, "on_G₀W₀'s_levels": {"G₀W₀_levels_[binding_eV,kinetic_eV,electrons,make-up]": [[10.7, 33.8, 2, "60% C 2p, 21% H 1s"], [11.1, 34.5, 2, "66% C 2p"], [12.4, 28.1, 2, "51% C 2p, 47% H 1s"], [12.9, 30.8, 2, "65% C 2p, 31% H 1s"], [13.5, 27.3, 4, "58% C 2p, 38% H 1s"], [14.1, 25.2, 2, "59% C 2p, 34% H 1s"], [14.1, 28.4, 2, "67% C 2p, 24% H 1s"], [14.8, 26.2, 2, "60% C 2p, 26% H 1s"], [15.3, 23.3, 2, "63% C 2p, 29% H 1s"], [15.5, 28.8, 2, "64% C 2p"], [20.3, 34.6, 2, "38% C 2s, 34% H 1s"], [22.0, 34.4, 2, "49% C 2s, 34% H 1s"], [22.8, 34.0, 2, "49% C 2s, 32% H 1s"], [24.1, 34.2, 2, "57% C 2s, 27% H 1s"], [185.9, 296.2, 2, "99% B 1s", "DFT's"], [278.8, 435.5, 8, "99% C 1s", "DFT's"]], "BEB_cross_section_Å²": {"12 eV": 0.231, "15 eV": 1.55, "20 eV": 5.1, "30 eV": 10.1, "50 eV": 14.0, "70 eV": 14.7, "100 eV": 14.2, "200 eV": 11.1, "500 eV": 6.38, "1000 eV": 3.84}, "its_peak": {"eV": 71, "Å²": 14.7}, "BEB_rate_coefficient_for_Maxwellian_electrons_m³_per_s": {"kT = 2 eV": 2.3e-16, "kT = 3 eV": 2.3e-15, "kT = 5 eV": 1.7e-14, "kT = 10 eV": 9.9e-14}, "agreement": "Its first level, at 10.72 eV, is 4% above ωB97M-V's vertical ionisation energy. Its peak is 10% above that on Hartree–Fock's levels, and its rate at kT = 3 eV is 20% above theirs."}, "in_ωB97M-V": {"dipole_moment_D": 0.05, "mean_polarisability_Å³": 9.87}, "atoms_in_ωB97X-D3(BJ)_Å": "B 0.000 0.000 0.000; C 0.757 -0.317 -1.346; H 0.090 -0.244 -2.222; H 1.516 0.476 -1.495; H 1.281 -1.285 -1.372; C -0.991 1.224 0.073; H -0.974 1.884 -0.807; H -0.839 1.831 0.981; H -2.018 0.821 0.165; C -0.409 -0.540 2.584; C 0.234 -0.933 1.253; H -0.211 -1.280 3.376; H -1.503 -0.443 2.491; H -0.030 0.432 2.942; H 1.326 -1.073 1.371; H -0.115 -1.938 0.939", "run_times": ["ωB97X-D3(BJ) relaxations of a neutral species, with its vibrations, and its single points in four functionals and with spin–orbit coupling, and its ions at that structure, its Hartree–Fock orbitals and its dipole in small fields, in PySCF (16 atoms): 465 s on 4 vCPUs (AMD EPYC).", "ωB97X-D3(BJ) single points of a neutral and its cation, with the neutral's Hartree–Fock orbitals and G0W0 levels, in PySCF (16 atoms): 36 s on 4 vCPUs (AMD EPYC)."]}